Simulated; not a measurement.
{"formula": "RhIr3Ga4", "space_group": "P4/mmm", "property": "electric field gradients and quadrupole couplings", "method": {"name": "r²SCAN", "program": "dft", "known_error": "In our tests on 74 crystals, 83 quadrupole couplings of various elements lay typically 10% from the measured ones, and within 25% four times in five, though small ones can be far off."}, "notes": ["Spin–orbit coupling is left out, which can move the gradients at and beside Ir. In our tests it moved some heavy elements' by next to nothing, and Bi's in Bi₂Se₃ by over half."], "caution": "Some of these results are doubtful; see the notes after them.", "structure": {"cell": {"a": 4.279, "c": 6.02}, "sites": [["Rh", "1a", 0, 0, 0], ["Ir", "1b", 0, 0, 0.5], ["Ir", "1c", 0.5, 0.5, 0], ["Ir", "1d", 0.5, 0.5, 0.5], ["Ga", "4i", 0, 0.5, 0.2476]], "relaxed_in": "r²SCAN", "starting_structure": "a calculated one from the Alexandria database"}, "values": {"sites": null}, "ground_state": {"method": "r²SCAN", "program": "dft", "energy_above_hull_meV_per_atom": 5, "magnetic_order": "none"}, "notes_on_the_results": {"notes": ["The gradients are for atoms at rest. Vzz is the tensor's principal value of largest size, in 10²¹ V/m², and η its asymmetry. C_Q is the size of eQVzz/h, for ¹⁹¹Ir, which has spin 3/2 and Q = +816 mb (Stone, IAEA, INDC(NDS)-0833, 2021). A site's number counts its element's sites in the structure's order. None is given as a value, since a gradient at Ir didn't settle.", "At Ir1, Vzz = −3.55 along c and η = 0, so ¹⁹¹Ir has C_Q = 70.1 MHz and its NQR line at 35.1 MHz.", "The gradient at Ir2 didn't settle, since its Vzz of about −0.14 changes by 0.30 on a coarser mesh of k-points.", "The gradient at Ir3 didn't settle, since its Vzz of about +0.22 changes by 0.08 on a coarser mesh of k-points.", "By Löwdin's projections, Ir1's d orbitals hold 8.15 electrons, and dxy + dx²−y² − (dxz + dyz)/2 − dz² is −0.05, with z along the axis of Vzz. These counts move charge from anions to cations, so they compare only between sites with like neighbours, and to about 0.03 electron. A positive imbalance makes Vzz more positive, but uneven p orbitals, which aren't counted, often outweigh it.", "Vzz at other sites: Rh +0.18, Ga −0.63 (with η = 0.86, so of unsure sign). Vzz at Rh is unsure, since it changes much with the k-points.", "At another element's site that isn't called unsure, a coarser mesh of k-points may change the gradient by up to a quarter, or by 0.04 × 10²¹ V/m² where it is small."]}, "run_times": {"this_property": ["r²SCAN single point with electric field gradients (8 atoms, 3,528 k-points, 800 eV cutoff): 52 s on 16 vCPUs (AMD EPYC).", "r²SCAN single point with electric field gradients (8 atoms, 1,694 k-points, 800 eV cutoff): 78 s on 4 vCPUs (AMD EPYC).", "r²SCAN single point (8 atoms, 768 k-points): 21 s on 4 vCPUs (AMD EPYC).", "Together these used 20 vCPU-minutes."]}}